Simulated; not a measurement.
{"formula": "Ba2SrSn2O7", "space_group": "I4/mmm", "property": "infrared spectrum", "method": {"name": "r²SCAN, from the harmonic vibrations at Γ and the Born charges", "program": "dft", "known_error": "In our tests of r²SCAN on 200 measured infrared and Raman lines of 41 crystals, half of the frequencies were within 1.6% and nine in ten within 7%, soft ones worst, but no intensity was compared with a measurement."}, "notes": ["By symmetry, the optical modes are 4A1g + B1g + 5Eg, seen in Raman spectra alone; 5A2u + 6Eu, seen in infrared spectra alone; and B2u, seen in neither.", "Only a few kinds of bond are examined in naming a mode's motion, so it may also stretch others.", "The lines are at their harmonic, transverse frequencies. Stability away from Γ wasn't calculated. Intensities are areas, averaged over directions and for a mole of the formula as it's written. A relative one has the largest as 100, and is null where symmetry forbids the line. Brackets give the direction of the field that is absorbed. Only the main shares of the kinetic energy are given.", "The values leave out spin–orbit coupling.", "The remaining notes are on the crystal's structure and ground state.", "The gap in r²SCAN is typically 20 to 30% too narrow, by our tests."], "structure": {"cell": {"a": 4.114, "c": 21.417}, "sites": [["Ba", "4e", 0, 0, 0.1844], ["Sr", "2a", 0, 0, 0], ["Sn", "4e", 0, 0, 0.4052], ["O", "2b", 0, 0, 0.5], ["O", "4e", 0, 0, 0.3087], ["O", "8g", 0, 0.5, 0.0921]], "relaxed_in": "r²SCAN", "starting_structure": "a calculated one, made by putting other elements into a structure from the Materials Project or the Crystallography Open Database and relaxing it with the learned potential PET-OMat"}, "values": {"infrared_active_lines": 11, "strongest_line_cm-1": 249, "its_intensity_km_per_mol": 2706, "total_intensity_km_per_mol": 8839, "highest_polar_longitudinal_frequency_cm-1": 778, "lines": [{"frequency_cm-1": 66, "symmetry": "Eu (⊥ c)", "relative_intensity": 9, "raman_active": false, "kinetic_energy": "Sr 81%"}, {"frequency_cm-1": 70, "symmetry": "Eg", "relative_intensity": null, "raman_active": true, "kinetic_energy": "Ba 65%, Sn 25%"}, {"frequency_cm-1": 112, "symmetry": "Eu (⊥ c)", "relative_intensity": 29, "raman_active": false, "kinetic_energy": "Ba 48%, Sn 27%, O 23%"}, {"frequency_cm-1": 128, "symmetry": "Eg", "relative_intensity": null, "raman_active": true, "kinetic_energy": "Sn 44%, Ba 35%, O 21%"}, {"frequency_cm-1": 132, "symmetry": "A1g", "relative_intensity": null, "raman_active": true, "kinetic_energy": "Ba 89%"}, {"frequency_cm-1": 132, "symmetry": "A2u (∥ c)", "relative_intensity": 16, "raman_active": false, "kinetic_energy": "Sr 35%, Sn 28%, O 19%"}, {"frequency_cm-1": 152, "symmetry": "A2u (∥ c)", "relative_intensity": 0, "raman_active": false, "kinetic_energy": "Sr 52%, Ba 42%"}, {"frequency_cm-1": 201, "symmetry": "A1g", "relative_intensity": null, "raman_active": true, "kinetic_energy": "Sn 75%, O 16%"}, {"frequency_cm-1": 203, "symmetry": "Eu (⊥ c)", "relative_intensity": 3, "raman_active": false, "kinetic_energy": "O 94%"}, {"frequency_cm-1": 229, "symmetry": "Eu (⊥ c)", "relative_intensity": 5, "raman_active": false, "kinetic_energy": "O 99%"}, {"frequency_cm-1": 231, "symmetry": "Eg", "relative_intensity": null, "raman_active": true, "kinetic_energy": "O 99%"}, {"frequency_cm-1": 235, "symmetry": "B2u", "relative_intensity": null, "raman_active": false, "kinetic_energy": "O 100%"}, {"frequency_cm-1": 248, "symmetry": "Eg", "relative_intensity": null, "raman_active": true, "kinetic_energy": "O 74%, Sn 26%"}, {"frequency_cm-1": 249, "symmetry": "Eu (⊥ c)", "relative_intensity": 100, "raman_active": false, "kinetic_energy": "O 69%, Sn 30%"}, {"frequency_cm-1": 250, "symmetry": "B1g", "relative_intensity": null, "raman_active": true, "kinetic_energy": "O 100%"}, {"frequency_cm-1": 303, "symmetry": "A2u (∥ c)", "relative_intensity": 46, "raman_active": false, "kinetic_energy": "O 70%, Sn 30%"}, {"frequency_cm-1": 404, "symmetry": "A1g", "relative_intensity": null, "raman_active": true, "kinetic_energy": "O 90%"}, {"frequency_cm-1": 525, "symmetry": "A2u (∥ c)", "relative_intensity": 28, "raman_active": false, "kinetic_energy": "O 96%", "motion": "stretches Sn–O"}, {"frequency_cm-1": 545, "symmetry": "A1g", "relative_intensity": null, "raman_active": true, "kinetic_energy": "O 89%", "motion": "stretches Sn–O"}, {"frequency_cm-1": 647, "symmetry": "Eu (⊥ c)", "relative_intensity": 74, "raman_active": false, "kinetic_energy": "O 95%", "motion": "stretches Sn–O"}, {"frequency_cm-1": 647, "symmetry": "Eg", "relative_intensity": null, "raman_active": true, "kinetic_energy": "O 95%", "motion": "stretches Sn–O"}, {"frequency_cm-1": 746, "symmetry": "A2u (∥ c)", "relative_intensity": 16, "raman_active": false, "kinetic_energy": "O 97%", "motion": "stretches Sn–O"}]}, "ground_state": {"method": "r²SCAN", "program": "dft", "energy_above_hull_meV_per_atom": 15, "magnetic_order": "none"}, "notes_on_the_results": {"notes": ["The Born charges, as means over directions and each element's atoms, are 2.66 for Ba, 2.59 for Sr, 4.22 for Sn and −2.34 for O. A line's dipole needn't follow from the mean Born charges, since their principal values run from −3.33 to −1.75 for O."]}, "run_times": {"this_property": ["r²SCAN DFPT Γ-point phonons, permittivity and Born charges with their ground state (12 atoms, 64 k-points, further k-points of its own for the field's response): 25 s on 16 vCPUs (AMD EPYC)."]}}